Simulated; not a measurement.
{"formula": "CsFePuCl6", "space_group": "C2", "property": "refractive index and optical absorption", "method": {"name": "r²SCAN+U+rVV10 by independent particles, moved to HSE06's gap, without excitons, local fields, phonons or spin–orbit coupling", "program": "dft", "known_error": "We have no test on magnets, and in our tests on 54 other crystals with direct gaps over 1.2 eV, it missed the refractive index measured below the gap by 3% on average."}, "notes": ["Spin–orbit coupling, which is left out, splits a partly filled f shell, and may change the gap and this spectrum markedly.", "The onsets share the error of HSE06's gap. We have no test on such magnets, and in our tests on four magnetic dioxides of actinides HSE06 missed the measured gap by 0.3 eV on average.", "Coordinates of k are in the reciprocal axes of the conventional cell.", "The remaining notes are on the crystal's structure and ground state.", "A partly filled 5f shell has several states in r²SCAN, and a calculation can end in one that is up to 0.1 eV per atom above the lowest, with another gap and another ranking of the magnetic orders.", "r²SCAN puts the filled 5f levels of plutonium too high and the empty ones too low, so the real gap may be much wider than r²SCAN's, as it was by 1.5 to 2 eV in our tests of three dioxides.", "With spin–orbit coupling a gap in r²SCAN+U+rVV10 is usually too narrow, so it needn't be nearer the real one than the gap without.", "r²SCAN+U+rVV10 can choose the wrong magnetic order, or give one to a crystal that really has none.", "With a U, an order of the d orbitals can distort a crystal far more than it really does."], "caution": "Some of these results are doubtful; see the notes after them.", "values": {"refractive_index_at_long_wavelengths": 1.62, "electronic_permittivity": 2.63, "refractive_index_at_589_nm": 1.64, "refractive_index_at_589_nm_by_polarisation": {"at 3° from c": 1.62, "along b": 1.65, "nearly perpendicular to the bc plane": 1.65}, "birefringence_at_long_wavelengths": 0.025, "birefringence_at_589_nm": 0.029, "abbe_number": 46, "onset_of_direct_absorption_at_1_per_μm_eV": 4.6, "onset_above_band_gap_eV": 1.18, "onset_of_direct_absorption_at_10_per_μm_eV": 6.13, "direct_absorption_at_589_nm_per_μm": 0, "efficiency_of_an_ideal_solar_cell_0.5_μm_thick_by_direct_absorption_percent": 0.2}, "structure": {"cell": {"a": 6.7, "b": 11.825, "c": 7.672, "beta": 91.3}, "sites": [["Cs", "2a", 0, 0, 0], ["Fe", "2b", 0, 0.3369, 0.5], ["Pu", "2b", 0, 0.6629, 0.5], ["Cl", "4c", 0.1327, 0.4894, 0.3049], ["Cl", "4c", 0.1609, 0.193, 0.3035], ["Cl", "4c", 0.1971, 0.8246, 0.3145]], "relaxed_in": "r²SCAN+U+rVV10 (U = 2.5 eV on Fe)", "starting_structure": "a calculated one from the Alexandria database"}, "ground_state": {"method": "r²SCAN+U+rVV10", "program": "dft", "energy_above_hull_meV_per_atom": 77, "magnetic_order": "ferrimagnetic", "kind_of_order_is_decided_in_this_method": false}, "notes_on_the_results": {"notes": ["Every transition is moved up by 2.34 eV, which makes the least direct gap 3.45 eV, as in HSE06. The band gap in HSE06 is 3.42 eV, and without phonons nothing is absorbed between the two.", "The transition across r²SCAN+U+rVV10's least direct gap, at the zone-boundary point k = (0, 1, 0), is forbidden or nearly so: its Kane energy 2|p|²/m is under 0.01 eV. No transition at that point up to 3.0 eV higher has a mean Kane energy of 1 eV.", "Direct absorption that is under 1 per μm, but can still matter in a thick piece, begins at the least direct gap of 3.45 eV.", "Some polarisation reaches 1 per μm at 3.79 eV, but from 3.84 to 4.58 eV none does, and only at 4.67 eV do they all. The first polarisation lies along b and the last nearly perpendicular to the ab plane, 90° apart. In between, the strongest absorption falls back to 0.00 per μm, at 4.02 eV.", "Up to 10 eV, the mean ε₂, smoothed by 0.1 eV, has peaks of 0.27 at 5.4 eV, 0.93 at 6.3 eV, 1.2 at 8.1 eV and 2.7 at 9.2 eV.", "The shift exceeds the gap that it corrects, so the strength of the absorption near the edge is uncertain. Where that absorption is strong, the index is uncertain too, even at long wavelengths. In a magnet one shift for all transitions is crude, and those within an ion's own shell, which colour many such crystals, are missing. With Pu, spin–orbit coupling could lower the edge by anything from almost nothing to about 1.2 eV, and no value from this spectrum is corrected for that. If p, d or f levels of Pu form a band edge, spin–orbit coupling mixes them, which can brighten a weak or forbidden transition, though not one that parity forbids, and can shrink the spread between polarisations. r²SCAN+U+rVV10 misplaces the f levels of Pu, so the transitions from or to them are unreliable.", "A weaker band lies below the main absorption, and the onset at 1 per μm may be either's.", "The remaining notes are on the crystal's structure and ground state.", "The crystal's relaxation began in space group P312 with 9 atoms in the primitive cell, and didn't keep that symmetry.", "The ground state's moments on plutonium are the spins alone, without the orbital moments that spin–orbit coupling brings. The real moments on plutonium, and their order, may be quite different, or they may vanish.", "The magnetic order is undecided, since the lowest states are too close to rank with confidence."]}, "run_times": {"this_property": ["HSE06 single point with band energies, 2 runs (9 atoms, 3×3×3 k-mesh, bands at 5 k-points, spin-polarised): 5.0 to 6.0 min each on 16 vCPUs (Intel Xeon).", "PBEsol+U single point, 2 runs (9 atoms, 12 k-points, spin-polarised): 13 to 35 s each on 4 vCPUs (Intel Xeon).", "PBEsol+U search for the lowest filling of the orbitals (9 atoms, 12 k-points, spin-polarised, light settings): 37 s on 4 vCPUs (Intel Xeon).", "r²SCAN+U+rVV10 single point with independent-particle optics, 2 runs (9 atoms, 144 k-points, spin-polarised): 3.2 min (1 k-point for the optics, 33 empty bands) and 14 min (70 empty bands, k·p interpolation between the k-points) on 16 vCPUs (Intel Xeon).", "Together these used 7.6 vCPU-hours."]}}